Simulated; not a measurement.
{"formula": "Ni3Sb4O6F6", "space_group": "I-43m", "property": "band gap", "method": {"name": "HSE06, without phonons or spin–orbit coupling, but for the values that name the coupling", "program": "dft", "known_error": "In our tests on 44 magnetic insulators of 3d metals, HSE06 missed the measured gap, mostly an edge of absorption, by 0.7 eV on average, and was usually too wide."}, "notes": ["Whether the gap is direct is judged in the zone of the magnetic cell, which is twice as large as the crystal's primitive cell and folds its bands.", "Excitations within a partly filled d shell can absorb light far below this gap.", "That is with the moments along c, and is only an estimate, since a magnet's band edges may be other states in the two methods.", "The remaining notes are on the crystal's structure and ground state.", "r²SCAN+U can choose the wrong magnetic order, or give one to a crystal that really has none."], "values": {"band_gap_eV": 4.31, "gap_type": "indirect", "least_direct_gap_eV": 4.46, "band_gap_with_spin_orbit_eV": 4.27, "sizes_of_the_largest_moments_within_atomic_spheres_μB": {"Ni": 1.74}}, "structure": {"cell": {"a": 8.103}, "sites": [["Ni", "6b", 0, 0.5, 0.5], ["Sb", "8c", 0.1622, 0.1622, 0.1622], ["O", "12e", 0.251, 0, 0], ["F", "12d", 0.25, 0.5, 0]], "relaxed_in": "r²SCAN+U (U = 2.4 eV on Ni)", "starting_structure": "a measured one from the Crystallography Open Database"}, "ground_state": {"method": "r²SCAN+U", "program": "dft", "energy_above_hull_meV_per_atom": 0, "band_gap_eV": 3.54, "band_gap_with_spin_orbit_eV": 3.49, "magnetic_order": "antiferromagnetic"}, "notes_on_the_results": {"notes": ["The gap with spin–orbit coupling is HSE06's, less the 0.04 eV that the coupling takes from the gap in r²SCAN+U on this structure."]}, "run_times": {"this_property": ["HSE06 single point with band energies (38 atoms, 3×3×3 k-mesh, bands at 1 k-point, spin-polarised): 3.1 min on 32 vCPUs (AMD EPYC)."]}}